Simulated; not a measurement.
{"material": "amorphous Ga₀.₇Mg₀.₃O₁.₁₆N₀.₁₃ on Si", "family": "amorphous insulators on silicon, germanium and other cubic channels", "design": {"channel": "Si", "host": "Ga", "guest": "Mg", "share": 0.3, "nitrogen": 0.1}, "what": "band alignment of amorphous Ga₀.₇Mg₀.₃O₁.₁₆N₀.₁₃ and Si(001), as the mean of 10 stacks", "method": "A stack is periodic, with two abrupt interfaces on Si(001), and has no native oxide, interlayer, hydrogen or fixed charge. The insulator has just enough extra anions to take the electrons of the faces' cut bonds. The insulator was melted and quenched between the faces by the learned potential PET-MAD, with every mass set to 25 u, under restraints that keep the channel whole, its back bonds free of anions, the anions apart and the film unpolarised. Then r²SCAN relaxed it for up to about eight steps at one k-point, with the channel's inner planes held, and lined up the two sides by the potentials at their atoms. The insulator's edges are medians over 6 cells of the glass alone, which PET-MAD quenched and r²SCAN relaxed. They are from PBE0 with 1/ε∞ of exact exchange, in one snapshot of PET-MAD's zero-point and 300 K vibrations. The channel's edges are HSE06's at r²SCAN's lattice, with the valence edge raised as spin–orbit coupling raises r²SCAN's. The code is our DFT code, but for the channel's lattice and spin–orbit shift and the glass's ε∞, which are VASP's. The optical permittivity is from r²SCAN in VASP.", "check_against_measurements": {"summary": "This method failed its check, against internal photoemission from one group on 12 channels and photoemission from seven groups on silicon. Between channels, a change in the insulator's conduction edge over the channel's valence edge was 0.68 eV off (root mean square), where 0.5 was allowed and predicting no change gives 0.70. A change of insulator was 0.69 eV off for electrons, against 0.64, and 0.87 for holes, against 0.92. Without silica, both were about twice as far off as predicting no change. Against internal photoemission, the conduction edges of insulators other than silica lay 0.5 eV too low on silicon, on average, and 0.5 eV too high on germanium. Barriers for holes were 0.7 eV too high on average, and Al₂O₃'s and HfO₂'s on silicon 0.9 to 2.3 eV too high. Nine of the alloy channels weren't compared, SiGe among them. The channel's gap, which the barrier for electrons subtracts, is unchecked, as are the density, the permittivity and the bonds.", "properties": {}}, "caveats": ["The potential feels no long-range field, and it sets where the ions near the interface end up, and so the interface's dipole. Melting eight pairs again in r²SCAN moved their mean barriers by up to 0.7 eV, and the standard errors leave that out.", "A stack has a gap if r²SCAN gives it over 0.3 eV at its one k-point. The others are averaged in, and the mean is unsound if they are the majority.", "By our own rule, a cell is partly crystallised if its cations' strongest Bragg peak is over half a perfect crystal's. Glassy ones have 0.15 to 0.4 of it, and some lie between.", "The hybrid's gaps of these glasses can miss those of real films by about 2 eV either way. Silica's is 9.9 eV against a measured 8.9 (Afanas'ev and Stesmans, 2000)."], "percent_of_stacks_with_a_gap": 50.0, "channel_gap_ev": 1.117, "values": {"electron_barrier_ev": -0.106, "hole_barrier_ev": 3.561, "insulator_gap_ev": 4.572, "density_g_cm3": 4.445, "optical_permittivity": 3.409}, "standard_errors_of_sampling": {"electron_barrier_ev": 0.113, "hole_barrier_ev": 0.113, "insulator_gap_ev": 0.052, "density_g_cm3": 0.04, "optical_permittivity": 0.022}, "standard_deviation_between_stacks_ev": 0.344, "with_the_glass_edges_from": {"r2scan": {"electron_barrier_ev": -0.811, "hole_barrier_ev": 2.26}, "hse06": {"electron_barrier_ev": -0.498, "hole_barrier_ev": 2.975}, "dielectric_dependent_pbe0_at_rest": {"electron_barrier_ev": -0.035, "hole_barrier_ev": 3.637}}, "partly_crystallised_but_counted_with_the_rest": {"stacks": "0 of 10", "cells_of_the_glass": "0 of 6"}, "definitions": "The barrier for holes is the channel's valence edge less the insulator's, and that for electrons is the insulator's conduction edge less the channel's. By our own rule, the glass's valence edge passes over one filled level for every 20 anions, which in oxides usually puts it 0.2 to 0.7 eV under the highest, and with nitrogen can put it further. Its conduction edge passes over up to as many empty levels that are spread over fewer than ten atoms.", "run_times": ["r²SCAN and HSE06 on the channel's crystal in our DFT code (8 atoms): 26 s on 16 vCPUs (Intel Xeon).", "melt, quench and vibrations of the glass with PET-MAD, 6 runs (128 atoms): 2,929 to 4,520 s each on 4 vCPUs (AMD EPYC).", "r²SCAN relaxation of the glass in our DFT code, 6 runs (128 atoms): 107 to 373 s each on 16 vCPUs (AMD EPYC, Intel Xeon).", "levels of the glass in our DFT code, once with HSE06 and twice with dielectric-dependent PBE0, 6 runs (128 atoms): 424 to 734 s each on 16 vCPUs (AMD EPYC, Intel Xeon).", "melt and quench of the insulator on the channel with PET-MAD, 10 runs (247 atoms): 825 to 1,395 s each on 16 vCPUs (AMD EPYC, Intel Xeon).", "r²SCAN relaxation of the stack in our DFT code, 10 runs (247 atoms): 130 to 752 s each on 16 vCPUs (AMD EPYC, Intel Xeon)."]}